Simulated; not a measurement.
{"formula": "Ti8Ta2Rh", "space_group": "C2/m", "property": "electric field gradients and quadrupole couplings", "method": {"name": "r²SCAN", "program": "dft", "known_error": "In our tests on 74 crystals, none a known magnet or with a U, 83 quadrupole couplings lay typically 10% from the measured ones, but small ones can be far off, and in four salts with nearly degenerate d orbitals Fe's Mössbauer splittings were mostly 1.6 to 3 times too large."}, "notes": ["The gradients are for atoms at rest. Vzz is the tensor's principal value of largest size. A coupling is the size of eQVzz/h, for the isotope's tabulated quadrupole moment Q (Stone, IAEA, INDC(NDS)-0833, 2021). A site's number counts its element's sites in the structure's order.", "Spin–orbit coupling is left out, which can move the gradients at and beside Ta. In our tests it moved some heavy elements' by next to nothing, and Bi's in Bi₂Se₃ by over half.", "The gradients are those of the magnetic state, whose order, uneven filling of the orbitals or slight distortion can give a site a gradient or an asymmetry that the structure's symmetry forbids. Where it makes a site's atoms differ, the largest is given. An NQR line leaves out the hyperfine field of that order, which would split it."], "caution": "Some of these results are doubtful; see the notes after them.", "values": {"sites": {"Ti1": {"Vzz_1e21_V_per_m2": -1.21, "asymmetry": 0.35, "Vzz_axis": "at 35° to its shortest bond (to Rh)", "isotope": "49Ti", "quadrupole_coupling_size_MHz": 7.2, "highest_NQR_line_MHz": 1.52}, "Ti2": {"Vzz_1e21_V_per_m2": 1.3, "asymmetry": 0.87, "Vzz_axis": "along b", "isotope": "49Ti", "quadrupole_coupling_size_MHz": 7.74, "highest_NQR_line_MHz": 1.52}, "Ti3": {"Vzz_1e21_V_per_m2": -1.61, "asymmetry": 0.83, "Vzz_axis": "along its bonds to Ta and Ti", "isotope": "49Ti", "quadrupole_coupling_size_MHz": 9.61, "highest_NQR_line_MHz": 1.91}, "Ti4": {"Vzz_1e21_V_per_m2": 1.59, "asymmetry": 0.8, "Vzz_axis": "at 50° to its shortest bond (to Ti)", "isotope": "49Ti", "quadrupole_coupling_size_MHz": 9.47, "highest_NQR_line_MHz": 1.89}, "Ta": {"Vzz_1e21_V_per_m2": -4.34, "asymmetry": 0.48, "isotope": "181Ta", "quadrupole_coupling_size_MHz": 333, "highest_NQR_line_MHz": 69.6}, "Rh": {"Vzz_1e21_V_per_m2": -3.25, "asymmetry": 0.99}}}, "structure": {"cell": {"a": 15.28, "b": 4.512, "c": 5.385, "beta": 90.69}, "sites": [["Ti", "4i", 0.0828, 0, 0.5849], ["Ti", "4i", 0.1672, 0, 0.0995], ["Ti", "4i", 0.3515, 0, 0.1918], ["Ti", "4i", 0.4559, 0, 0.7245], ["Ta", "4i", 0.2678, 0, 0.6484], ["Rh", "2a", 0, 0, 0]], "relaxed_in": "r²SCAN", "starting_structure": "a calculated one from the Alexandria database"}, "ground_state": {"method": "r²SCAN", "program": "dft", "energy_above_hull_meV_per_atom": 42, "magnetic_order": "antiferromagnetic", "kind_of_order_is_decided_in_this_method": false}, "notes_on_the_results": {"notes": ["At Ta and Rh, a coarser mesh of k-points may change the gradient by up to a quarter, or by 0.04 × 10²¹ V/m² where it is small.", "Where the asymmetry is near 1, Vzz's sign and axis say little.", "The remaining notes are on the crystal's structure and ground state.", "The magnetic order is undecided, since the lowest states are too close to rank with confidence. DFT often gives a metal weak moments that the real one lacks, so this one's may not be real."]}, "run_times": {"this_property": ["r²SCAN single point with electric field gradients, 2 runs (11 atoms, spin-polarised): 2.1 min (480 k-points) and 4.3 min (1,050 k-points) on 16 vCPUs (AMD EPYC)."]}}